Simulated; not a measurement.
{"material": "amorphous B₅₇N₃₈H₅ at 3.420 g/cm³", "nominal_atomic_percent": {"B": 57.0, "H": 5.0, "N": 38.0}, "how_its_cells_were_made": "Learned potentials (NEPs) cooled 6 melts of about 103 atoms (starting temperature 4000 K) at 35 to 560 K/ps, at the stated density. Of several coolings of each, the amorphous one of lowest energy was annealed by the learned potential PET-MAD. The amorphous ones were 5 from NEP89. VASP, in r²SCAN+rVV10 without spin, then relaxed each glass's atoms at 0 K. Springs hindered gas molecules from forming while it was hot. The density is an input. So fast a quench leaves far more dangling bonds than a real film has, and the composition may really crystallise or unmix.", "remarks": ["Some of these results are doubtful; see the notes after them."], "cell": "Number 3 of 5. One cell's values scatter about the glass's.", "atoms_in_the_cell": {"B": 60, "H": 5, "N": 39}, "structure": {"method": "A learned potential's quench, last relaxed in r²SCAN+rVV10 by our DFT code.", "cubic_cell_side_angstrom": 8.352, "positions_angstrom": {"B": [[5.8, 6.92, 4.11], [1.94, 2.94, 2.09], [7.8, 3.82, 0.77], [7.94, 0.55, 2.89], [3.55, 3.23, 2.26], [2.18, 0.58, 3.69], [1.22, 0.6, 1.74], [2.64, 0.03, 2.18], [7.3, 2.32, 5.18], [4.39, 6.74, 0.82], [0.49, 7.42, 5.9], [6.58, 3.94, 5.29], [0.65, 6.59, 2.18], [5.19, 7.57, 6.02], [4.98, 2.42, 4.28], [3.21, 5.89, 6.95], [3.61, 8.28, 7.48], [1.65, 4.18, 6.51], [3.15, 3.67, 0.0], [5.87, 3.15, 7.91], [7.82, 4.61, 7.03], [5.51, 1.14, 6.29], [3.76, 3.17, 6.19], [6.72, 1.62, 1.35], [7.78, 1.71, 7.43], [3.83, 0.57, 1.25], [7.47, 6.33, 5.97], [2.85, 5.49, 2.45], [7.92, 5.51, 1.2], [0.56, 2.08, 2.22], [6.47, 4.81, 1.02], [1.1, 6.43, 7.15], [1.05, 4.63, 0.53], [0.72, 1.45, 3.83], [4.84, 4.95, 5.25], [1.75, 1.85, 0.13], [0.48, 8.06, 4.23], [3.07, 0.91, 5.17], [7.56, 8.29, 5.57], [5.47, 5.64, 7.44], [2.73, 3.7, 4.46], [5.1, 3.13, 1.89], [7.08, 6.48, 0.26], [3.15, 1.59, 2.58], [5.44, 5.48, 2.75], [1.27, 0.15, 6.94], [4.19, 4.37, 0.95], [2.16, 7.14, 0.69], [5.76, 8.08, 2.53], [4.68, 0.73, 4.85], [0.38, 4.12, 4.66], [7.07, 3.5, 2.95], [1.79, 6.1, 4.56], [1.31, 2.57, 6.16], [2.11, 6.95, 5.95], [8.04, 7.9, 0.48], [4.14, 2.26, 8.18], [3.35, 7.7, 3.52], [7.78, 5.9, 3.02], [6.11, 8.15, 0.09]], "H": [[5.27, 6.46, 8.35], [3.78, 5.91, 4.12], [5.72, 4.23, 6.05], [0.58, 4.24, 2.71], [6.93, 3.1, 6.1]], "N": [[8.17, 4.45, 3.33], [3.23, 1.12, 0.03], [6.49, 6.66, 2.83], [0.18, 7.95, 1.86], [0.93, 1.57, 7.27], [7.72, 4.81, 5.53], [6.92, 5.84, 7.27], [4.23, 5.66, 1.79], [0.6, 6.66, 3.68], [4.16, 3.72, 4.9], [2.6, 4.04, 2.95], [0.84, 5.04, 7.44], [4.91, 2.43, 6.89], [6.61, 0.87, 2.6], [4.44, 2.27, 2.94], [6.0, 4.22, 2.3], [2.94, 6.31, 3.68], [5.25, 5.6, 4.16], [7.68, 2.73, 1.77], [7.05, 1.22, 6.12], [0.37, 2.52, 4.9], [1.77, 5.88, 1.45], [1.83, 3.3, 0.61], [6.5, 7.29, 5.34], [5.49, 2.3, 0.76], [1.7, 4.64, 5.03], [6.42, 2.94, 4.19], [7.42, 3.26, 7.72], [2.67, 8.32, 6.33], [5.39, 4.49, 0.0], [4.57, 6.06, 6.31], [3.32, 6.92, 8.19], [3.05, 4.34, 7.01], [7.26, 0.81, 0.17], [4.8, 8.02, 3.72], [1.03, 7.57, 8.13], [5.19, 8.32, 7.26], [5.05, 8.06, 1.22], [2.63, 2.34, 5.52]]}}, "density": {"method": "It's an input.", "g_per_cm3": 3.42}, "pressure": {"method": "The static pressure at that density, in r²SCAN+rVV10 by our DFT code.", "known_error": "It was within 1.5 GPa of VASP's in 19 films. It depends on the quench, and isn't a prediction of a deposited film's stress.", "caution": "Some of these results are doubtful; see the notes after them.", "gpa": 45.3, "notes_on_the_results": {"caution": ["At this density the quenched network is strongly compressed, so the values below aren't those of a film that is free of stress."]}}, "thermal_conductivity": {"method": "Calculated by the harmonic theory of Allen and Feldman, in r²SCAN+rVV10 without spin, by our plane-wave PAW DFT code. That relaxed the cell's atoms again at its volume, to 0.003 eV/Å, and found its force constants by perturbation theory, at 500 eV and the k-point (¼, ¼, ¼). They were interpolated to 4×4×4 wavevectors, with the long-ranged forces of the Born charges. A mode's diffusivity sums its couplings to the others by the heat flux, and we gave that sum's delta function a Gaussian's standard deviation of 2.8 meV, which is four spacings of the lower half of the modes. The modes have Bose–Einstein statistics, and the structure is frozen at every temperature. Anharmonicity, the long free paths of sound waves, any electrons' heat and a film's interfaces are left out.", "known_error": "It failed its check, and can read far too low. For 17 films of silicon nitride, silicon and carbon at room temperature, it gave a median 0.7 of the measured value, and 0.4 to 1.0 for eight in ten. It told them apart no better than one constant does. Hydrogenated silicon came out at a third of the measured value, and a bulk diamond-like carbon at under a tenth. Three carbon films read 0.8 to 1.5 at room temperature, and 0.4 to 0.9 at 100 K.", "cautions": ["Some of these results are doubtful; see the notes after them."], "at_300_k_w_per_m_k": 2.46, "along_x_y_and_z_at_300_k_w_per_m_k": [2.54, 2.44, 2.39], "by_temperature_w_per_m_k": {"100 K": 0.539, "150 K": 1.06, "200 K": 1.59, "250 K": 2.06, "300 K": 2.46, "400 K": 3.05, "500 K": 3.44, "600 K": 3.7}, "notes_on_the_results": {"cautions": ["In this cell, halving or doubling the Gaussian changes the value at 300 K by 20%.", "In this cell, halving or doubling the Gaussian changes the value at 100 K by 55%."]}}, "dielectric_response": {"method": "Perturbation theory in r²SCAN+rVV10 by our DFT code, on a shifted 2×2×2 mesh, with the ions' part from the harmonic modes at Γ. One soft mode can dominate that part in a cell.", "known_error": "These weren't checked against measurements, and defect levels in a quenched cell's gap can inflate them. In 16 cells the electronic constant was a median 7% above that of a method in VASP, and the static one 11%.", "electronic_dielectric_constant": 6.87, "static_dielectric_constant": 10.9, "mean_born_charges_e": {"B": 1.4, "H": 0.01, "N": -2.16}}, "notes_on_the_results": {"remarks": ["1 of the 6 melts ended with crystallites or stacked layers, and is left out."]}, "run_times": ["r²SCAN+rVV10 relaxation, perturbation theory with a field and Allen–Feldman sums in our DFT code (104 atoms): 321 s on 16 vCPUs (AMD EPYC)."]}